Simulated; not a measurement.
{"title": "A matched pair for the selective deposition of HfO₂: Hf(NMe₂)₄, with SiMe₂(nBu)(NMe₂) as the inhibitor, on W(110) and on Si₃N₄", "precursor": "Hf(NMe₂)₄ [tetrakis(dimethylamido)hafnium]", "inhibitor": "SiMe₂(nBu)(NMe₂) [butyl(dimethylamino)dimethylsilane]", "co-reactant": "H₂O [water]", "series": ["Selective deposition: each precursor, after SiMe₂(nBu)(NMe₂) [butyl(dimethylamino)dimethylsilane], on two surfaces. The first is bare W(110), and the second is amorphous Si₃N₄ with 4.3 NH₂ and 4.3 NH per nm²", "Selective deposition: Hf(NMe₂)₄ [tetrakis(dimethylamido)hafnium], after each inhibitor, on two surfaces. The first is bare W(110), and the second is amorphous Si₃N₄ with 4.3 NH₂ and 4.3 NH per nm²"], "method": "Plane-wave PAW DFT, on periodic slabs. Learned potentials quenched any glass and proposed the poses and paths, and r²SCAN+rVV10 refined the lowest, so it gives the structures, bond lengths and charges. The other functionals' energies are single points on those structures, with hybrids only where the slab has a gap. A lower pose or path may exist, and only a few sorts of first reaction were searched. On a layer those were up to three sorts at what is left of the surface, and one attack on the inhibitor.", "known_errors": "Such calculations failed our test of whether they predict a measured selectivity. A kinetic rule, which we fixed beforehand, turned their energies into a call of growth on one surface, on the other, or with no selectivity. It was right for 22 of 50 published cases (44%), where always saying “no selectivity” is right for 25. Of the 25 selective cases it got 6 and had 3 backwards, and it called 9 of the other 25 selective. Where all the functionals agreed it was right for 19 of 38. On 24 further cases it got 11, as does that same guess. This tests the slabs, the energies and that rule together, and says nothing of any one energy's accuracy. The simpler comparisons of rates that are given here weren't tested themselves, and neither they nor the methods' agreement should be read as a forecast of whether or where a film grows. Each surface is one small, ideal patch, which is taken to stay as it is. A rate is that of the most reactive site that was found, however scarce, so a face with few such sites can seem as reactive as one with many. Steps, grain boundaries, dirt, later reactions, the precursor's decomposition in the gas and the growth of nuclei are left out, so a ratio of first steps' rates isn't a film's selectivity. This method's transition states missed our check against measurements: r²SCAN+rVV10 put 18 of 19, mostly of small molecules on silicon and metals, lower against the gas than experiments do, and was off by 0.38 eV on average (76% of their mean size, or 3.7 decades in a rate at 250 °C), and rev-vdW-DF2 by 0.30 eV (59%). A second check judged r²SCAN+rVV10's mean errors by pass marks that we fixed beforehand. Its measurements are mostly of small molecules, and its desorptions mostly of weakly bound ones, near 200 K. The 55 free-energy barriers to desorption from metals were 22% off, mostly too high, which passes, but is no better than guessing one value for all (rev-vdW-DF2 was 30% off, mostly too low, and misses). Without Au and Ag r²SCAN+rVV10's error is 32%, which would miss. The 31 on bare oxides and graphite were 18% off, which passes (rev-vdW-DF2 was 29% off, and misses). The 20 prefactors of desorption were 1.5 decades off, mostly too high, which only just passes, but is no better than guessing one value for all. The 16 free-energy barriers to a first reaction on metals were 26% off, mostly too low, which misses (rev-vdW-DF2 was 26% off, mostly too low, and misses). The 14 free-energy barriers to a layer's decomposition on metals were 51% off, mostly too high, which misses, and is no better than guessing one value for all (rev-vdW-DF2 was 50% off, and misses). The worst was four times too high, in a perfect layer that left its fragments no free site, and 3 more layers gave no value. The 10 chances that a precursor reacts at a collision were 4.2 decades off, too high in 8, which misses, and is no better than guessing one value for all (rev-vdW-DF2 was 4.0 decades off, too high in 8, and misses). About half of those references are our estimates from the dose that saturates a face, whereas the calculation is for its best site. The 12 chances that H₂ or CH₄ reacts at a collision with a metal were 1.6 decades off, too high in 12, which passes (rev-vdW-DF2 was 1.0 decades off, too high in 10, and passes). The 43 full layers' densities were 27% off, which misses. On metals the outcome was right for 42 of 43 molecules that react on heating, and 18 of 27 that leave whole, which misses. Another 5 of its slowest cases hadn't ended. No rate was checked for a precursor of Mo, Ru or Hf, on a native oxide, or for any precursor on a layer. The Si₃N₄ slab isn't in its lowest form. The values here count from the slab as it was prepared, unless they say otherwise.", "definitions": "Energies are electronic ones, in eV, with no zero-point term. A binding energy, a top and a reaction energy count from the surface and the molecule apart, and are negative where they lie lower. A reaction's top is its highest saddle, or what stands in for one, and its products may lie higher still. Its barrier is that top above the whole molecule's bound state, as it's given. No barrier was searched between that state and the gas or a path's start, so the desorption barrier is taken as the binding's size. A reaction's values are those of the site where its path was followed, and its product may lie lower at another. A table of the fastest reaction's rates takes each method's own fastest at each temperature. But on a layer each reaction's way in from the gas was followed too, and gives the top where it's the harder step. A layer's loss counts from the intact layer, with any co-reactant apart. It's that of one of the better-held molecules, so a weaker one may go sooner, and the last ones later. A method that has no value for it is given r²SCAN+rVV10's in the fates. Those and the uptakes are a freshly dosed layer's, before any co-reactant. A star marks what is bound to the surface, and ·H a molecule or ligand that has taken up a hydrogen.", "rates": {"about": "Rates are by transition-state theory, from each named method's energies on r²SCAN+rVV10's structures, with a value for each temperature. The spread is the range of the methods' logarithms. rev-vdW-DF2 and optB88-vdW are close kin, so their agreement shows little. Gases are ideal, with their translation, rigid rotation, symmetry number and spin. Calculated vibrations are r²SCAN+rVV10's harmonic ones, of the whole molecule and of the surface's light atoms that it engages. A small imaginary one counts as real, and any under 50 cm⁻¹ is raised to that. Estimated vibrations come from a rule of ours, which turns a gas's rigid motions into soft vibrations and is fitted to calculated ones, so their prefactors are only typical ones. On 919 calculated states, most of them outside that fit, it misses the free energy's thermal part by 12% on average (about 13-fold in a rate at 280 °C), and by far more with bulky ligands, so it's shifted to match a like calculated state where there is one. For a bulky precursor that is bonded or reacting on an insulator's layer, that shift instead comes from fits of ours to how tightly its structure is held, made on about 4,000 calculated states. With each face left out in turn, they miss those states' thermal part by 5% on average (about threefold in a rate at 250 °C). They're less sure in the most crowded states, and at a top that is no saddle. On a conductor's layer the same fits are used, and are less sure, since they were made on insulators. They're corrected there by half of their mean miss on the clean face, for that precursor or else for others. Every site is taken to cover 0.2 nm², to match the calculated one, to ignore its neighbours and to trap each molecule that strikes it while it's empty. Desorption follows from that by detailed balance. “At once” marks a constant over kT/h, about 10¹³ s⁻¹, where this theory fails and no spread is given. A reaction's rate is how fast an unreacted site is converted for good, if that were its only reaction. A product can fall back until its by-product leaves, or until a further step uses it up, which is assumed to take a second. Only the time that a site spends unreacted is counted, so a rate can exceed that step's. A layer's group that leaves as a molecule counts as lost only once it's in the gas. An H atom that splits off an arriving molecule on a metal is assumed not to return. The rate includes the wait for a molecule, so it can't exceed the collisions, and methods that all reach that limit may still differ on the barrier. Tunnelling, other conformers and a weakly bound molecule's free gliding are left out, so the spread isn't the whole error. These are single steps on an ideal face, and not rates of growth.", "celsius": [150, 250, 350], "pressures_Pa": {"precursor": 10, "inhibitor": 100, "co-reactant": 100}}, "surfaces": {"W(110)": {"is": "bare W(110)", "work_function_eV": {"r²SCAN+rVV10": 4.99}}, "Si₃N₄": {"is": "amorphous Si₃N₄ with 4.3 NH₂ and 4.3 NH per nm²", "note": "This is one patch of 1.2 nm² of one glass, whose sites differ from each other and from other patches'. Its top has tetrahedra that share an edge, which may be unusually reactive.", "slab's_band_edges_from_the_vacuum_eV": {"r²SCAN+rVV10": {"highest_filled": -4.53, "lowest_empty": -0.76}, "HSE06-D3(BJ)": {"highest_filled": -5.15, "lowest_empty": -0.75}}}}, "precursor_on_the_clean_surfaces": {"W(110)": {"cell": "1.13 nm², 64 atoms before the gas, 3×3 k-points and 510 eV", "whole_molecule": {"held_by": "3 bonds between its Hf and the face's W and 3 bonds between its N and the face's W", "shortest_distances_Å": {"its Hf to the face's W": 2.97, "its N to the face's W": 2.3}, "its_most_stretched_bond": "Hf–N, by 7%", "bader_charge_of_the_bound_molecule_e": -0.37, "binding_energy_eV": {"r²SCAN+rVV10": -4.02, "rev-vdW-DF2": -3.41, "optB88-vdW": -3.36, "spread": "0.66 eV (16%)"}, "vibrations": "calculated", "desorption": {"log10_prefactor_per_second_at_250_C": 23.8, "log10_rate_constant_per_second": {"r²SCAN+rVV10": [-23.7, -14.6, -8.5], "rev-vdW-DF2": [-16.6, -8.8, -3.6], "optB88-vdW": [-15.9, -8.3, -3.2], "spread": [7.8, 6.3, 5.3]}}}, "fastest_reaction_by_r²SCAN+rVV10_at_250_C": {"equation": "Hf(NMe₂)₄ → C₈H₂₃HfN₄* + H*, by C–H scission", "sort": "scission of one of its C–H bonds", "lengths_at_its_top_Å": {"C–H, parting": 1.48}, "bader_charge_of_the_gas's_atoms_at_its_end_e": -1.24, "barrier_eV": {"r²SCAN+rVV10": 0.4, "rev-vdW-DF2": 0.37, "optB88-vdW": 0.44, "spread": "0.07 eV (18%)"}, "top_eV": {"r²SCAN+rVV10": -3.62, "rev-vdW-DF2": -3.04, "optB88-vdW": -2.92, "spread": "0.70 eV (19%)"}, "reaction_energy_eV": {"r²SCAN+rVV10": -4.89, "rev-vdW-DF2": -4.13, "optB88-vdW": -3.96, "spread": "0.93 eV (19%)"}, "vibrations": "calculated", "log10_prefactor_per_second_at_250_C": 13.2}, "log10_rate_of_the_fastest_reaction_per_site_per_second": {"r²SCAN+rVV10": [4.1, 4.1, 4.0], "rev-vdW-DF2": [4.1, 4.1, 4.0], "optB88-vdW": [4.1, 4.1, 4.0], "spread": [0.0, 0.0, 0.0]}, "other_reactions": [{"equation": "Hf(NMe₂)₄ → Hf(NMe₂)₃* + NMe₂*", "doubts": ["Some of these results are doubtful; see the notes after them."], "r²SCAN+rVV10": {"reaction_energy_eV": -4.24}, "notes_on_the_results": {"doubts": ["At 250 °C its product mostly falls back.", "One of its bonds parts where no saddle was located, so its saddle is that of another stage."]}}]}, "Si₃N₄": {"cell": "1.16 nm², 105 atoms before the gas, 1×1 k-points and 510 eV", "doubts": ["Some of these results are doubtful; see the notes after them."], "whole_molecule": {"held_by": "1 bond between its N and the face's Si and 2 bonds between its Hf and the face's N", "shortest_distances_Å": {"its N to the face's Si": 1.94, "its Hf to the face's N": 2.43}, "its_most_stretched_bond": "Hf–N, by 20%", "bader_charge_of_the_bound_molecule_e": -0.08, "binding_energy_eV": {"r²SCAN+rVV10": -1.25, "rev-vdW-DF2": -0.98, "optB88-vdW": -1.29, "HSE06-D3(BJ)": -1.34, "ωB97M-V": -1.46, "spread": "0.48 eV (38%)"}, "vibrations": "calculated", "desorption": {"log10_prefactor_per_second_at_250_C": 23.6, "log10_rate_constant_per_second": {"r²SCAN+rVV10": [10.5, 13.0, "at once"], "rev-vdW-DF2": ["at once", "at once", "at once"], "optB88-vdW": [9.9, 12.6, "at once"], "HSE06-D3(BJ)": [9.3, 12.1, "at once"], "ωB97M-V": [7.9, 10.9, 13.0]}}}, "fastest_reaction_by_r²SCAN+rVV10_at_250_C": {"equation": "N–H* + Hf(NMe₂)₄ → N–Hf(NMe₂)₃* + HNMe₂", "doubts": ["Some of these results are doubtful; see the notes after them."], "sort": "exchange of its NMe₂ with the face's N–H", "lengths_at_its_top_Å": {"N–H, parting": 1.32, "H–N, forming": 1.27, "Hf–N, forming": 2.56}, "barrier_eV": {"r²SCAN+rVV10": 0.34, "rev-vdW-DF2": 0.35, "optB88-vdW": 0.35, "HSE06-D3(BJ)": 0.41, "ωB97M-V": 0.47, "spread": "0.13 eV (38%)"}, "top_eV": {"r²SCAN+rVV10": -0.91, "rev-vdW-DF2": -0.63, "optB88-vdW": -0.94, "HSE06-D3(BJ)": -0.93, "ωB97M-V": -0.99, "spread": "0.36 eV (40%)"}, "reaction_energy_with_the_by_product_in_the_gas_eV": {"r²SCAN+rVV10": -0.33, "rev-vdW-DF2": -0.21, "optB88-vdW": -0.4, "HSE06-D3(BJ)": -0.52, "ωB97M-V": -0.39, "spread": "0.31 eV (94%)"}, "the_same_with_the_product_settled_to_a_lower_form_which_the_rates_do_not_use_eV": {"r²SCAN+rVV10": -1.11, "rev-vdW-DF2": -0.92, "optB88-vdW": -1.14, "HSE06-D3(BJ)": -1.28, "ωB97M-V": -1.27, "spread": "0.36 eV (32%)"}, "desorption_barrier_of_the_by_product_eV": {"r²SCAN+rVV10": 0.65, "rev-vdW-DF2": 0.51, "optB88-vdW": 0.64, "HSE06-D3(BJ)": 0.53, "ωB97M-V": 0.73, "spread": "0.22 eV (34%)"}, "vibrations": "calculated", "log10_prefactor_per_second_at_250_C": 13.1, "notes_on_the_results": {"doubts": ["A neighbouring proton served, and at the path's end its group hasn't got the reacting group's own in return.", "On its path the molecule comes near its periodic image, so the values include that contact."]}}, "log10_rate_of_the_fastest_reaction_per_site_per_second": {"r²SCAN+rVV10": [3.3, 1.8, 0.5], "rev-vdW-DF2": [0.6, -0.8, -1.7], "optB88-vdW": [3.8, 2.1, 0.8], "HSE06-D3(BJ)": [3.8, 2.1, 0.7], "ωB97M-V": [3.9, 2.6, 1.1], "spread": [3.3, 3.4, 2.8]}, "other_reactions": [{"equation": "Hf(NMe₂)₄ → HfC₈H₂₄N₄*, with new covalent bonds, with further changes of bonds", "doubts": ["Some of these results are doubtful; see the notes after them."], "r²SCAN+rVV10": {"reaction_energy_eV": -2.14}, "notes_on_the_results": {"doubts": ["Bonds other than its own changed too, and the energies include that.", "Its reaction energy is that of a lower form of the product, to which no way was calculated."]}}], "notes_on_the_results": {"doubts": ["The bound molecule has a bond far longer than in the gas (Hf–N, by 20%), so it's only loosely called whole."]}}}, "inhibitor_on_the_clean_surfaces": {"W(110)": {"cell": "1.13 nm², 64 atoms before the gas, 3×3 k-points and 510 eV", "doubts": ["Some of these results are doubtful; see the notes after them."], "whole_molecule": {"held_by": "1 bond between its N and the face's W", "shortest_distances_Å": {"its N to the face's W": 2.41}, "its_most_stretched_bond": "Si–N, by 6%", "bader_charge_of_the_bound_molecule_e": -0.13, "binding_energy_eV": {"r²SCAN+rVV10": -1.73, "rev-vdW-DF2": -1.41, "optB88-vdW": -1.49, "spread": "0.32 eV (18%)"}, "vibrations": "calculated", "desorption": {"log10_prefactor_per_second_at_250_C": 20.3, "log10_rate_constant_per_second": {"r²SCAN+rVV10": [-0.1, 3.9, 6.5], "rev-vdW-DF2": [3.7, 6.9, 9.1], "optB88-vdW": [2.8, 6.2, 8.4], "spread": [3.8, 3.0, 2.6]}}}, "fastest_reaction_by_r²SCAN+rVV10_at_250_C": {"equation": "SiMe₂(nBu)(NMe₂) → C₈H₂₀NSi* + H*, by C–H scission", "doubts": ["Some of these results are doubtful; see the notes after them."], "sort": "scission of one of its C–H bonds", "lengths_at_its_top_Å": {"C–H, parting": 1.39}, "bader_charge_of_the_gas's_atoms_at_its_end_e": -1.18, "barrier_eV": {"r²SCAN+rVV10": 0.29, "rev-vdW-DF2": 0.31, "optB88-vdW": 0.41, "spread": "0.12 eV (41%)"}, "top_eV": {"r²SCAN+rVV10": -1.43, "rev-vdW-DF2": -1.09, "optB88-vdW": -1.08, "spread": "0.35 eV (24%)"}, "reaction_energy_eV": {"r²SCAN+rVV10": -2.93, "rev-vdW-DF2": -2.44, "optB88-vdW": -2.37, "spread": "0.56 eV (19%)"}, "vibrations": "calculated", "log10_prefactor_per_second_at_250_C": 12.2, "notes_on_the_results": {"doubts": ["On its path the molecule comes near its periodic image, so the values include that contact.", "Its reaction energy is that of a lower form of the product, to which no way was calculated."]}}, "log10_rate_of_the_fastest_reaction_per_site_per_second": {"r²SCAN+rVV10": [5.3, 5.3, 5.2], "rev-vdW-DF2": [5.3, 5.3, 5.2], "optB88-vdW": [5.3, 5.3, 5.2], "spread": [0.0, 0.0, 0.0]}, "other_reactions": [{"equation": "SiMe₂(nBu)(NMe₂) → SiMe₂(nBu)* + NMe₂*", "doubts": ["Some of these results are doubtful; see the notes after them."], "r²SCAN+rVV10": {"reaction_energy_eV": -2.18}, "notes_on_the_results": {"doubts": ["At 250 °C its product mostly falls back.", "Another proposed path, which might be lower, came to nothing in DFT.", "On its path the molecule comes near its periodic image, so the values include that contact."]}}], "notes_on_the_results": {"doubts": ["The bound molecule comes within 2.4 Å of its periodic image, so its energy includes that contact."]}}, "Si₃N₄": {"cell": "2.33 nm², 210 atoms before the gas, 1×1 k-points and 510 eV", "whole_molecule": {"held_by": "1 hydrogen bond between its N and the face's H", "shortest_distances_Å": {"its N to the face's H": 2.16}, "bader_charge_of_the_bound_molecule_e": 0.0, "binding_energy_eV": {"r²SCAN+rVV10": -0.87, "rev-vdW-DF2": -0.75, "optB88-vdW": -1.04, "HSE06-D3(BJ)": -0.92, "ωB97M-V": -0.97, "spread": "0.29 eV (33%)"}, "vibrations": "calculated", "desorption": {"log10_prefactor_per_second_at_250_C": 19.2, "log10_rate_constant_per_second": {"r²SCAN+rVV10": [10.2, 12.0, 13.1], "rev-vdW-DF2": [11.6, "at once", "at once"], "optB88-vdW": [8.1, 10.2, 11.7], "HSE06-D3(BJ)": [9.5, 11.4, 12.6], "ωB97M-V": [9.0, 11.0, 12.3], "spread": [3.5, null, null]}}}, "fastest_reaction_by_r²SCAN+rVV10_at_250_C": {"equation": "N–H* + SiMe₂(nBu)(NMe₂) → N–SiMe₂(nBu)* + HNMe₂", "sort": "exchange of its NMe₂ with the face's N–H", "lengths_at_its_top_Å": {"N–H, parting": 1.76, "H–N, forming": 1.05, "Si–N, forming": 2.42}, "barrier_eV": {"r²SCAN+rVV10": 1.38, "rev-vdW-DF2": 1.29, "optB88-vdW": 1.33, "HSE06-D3(BJ)": 1.34, "ωB97M-V": 1.42, "spread": "0.13 eV (9%)"}, "top_eV": {"r²SCAN+rVV10": 0.52, "rev-vdW-DF2": 0.54, "optB88-vdW": 0.29, "HSE06-D3(BJ)": 0.42, "ωB97M-V": 0.45, "spread": "0.25 eV (48%)"}, "reaction_energy_with_the_by_product_in_the_gas_eV": {"r²SCAN+rVV10": -0.59, "rev-vdW-DF2": -0.54, "optB88-vdW": -0.73, "HSE06-D3(BJ)": -0.76, "ωB97M-V": -0.67, "spread": "0.22 eV (37%)"}, "desorption_barrier_of_the_by_product_eV": {"r²SCAN+rVV10": 0.45, "rev-vdW-DF2": 0.4, "optB88-vdW": 0.52, "HSE06-D3(BJ)": 0.48, "ωB97M-V": 0.46, "spread": "0.12 eV (27%)"}, "vibrations": "calculated", "log10_prefactor_per_second_at_250_C": 11.3}, "log10_rate_of_the_fastest_reaction_per_site_per_second": {"r²SCAN+rVV10": [-10.2, -8.8, -7.8], "rev-vdW-DF2": [-10.5, -9.0, -8.0], "optB88-vdW": [-7.5, -6.6, -6.0], "HSE06-D3(BJ)": [-9.0, -7.8, -7.0], "ωB97M-V": [-9.4, -8.2, -7.3], "spread": [3.0, 2.4, 2.0]}}}, "inhibitor_layers": {"W(110)": {"form": "a layer of SiC₈H₂₀N from SiMe₂(nBu)(NMe₂), held by C–W and N–W bonds (SiMe₂(nBu)(NMe₂) → SiC₈H₂₀N* + ½ H₂)", "molecules_in_the_cell": 3, "molecules_per_nm2": 2.0, "height_Å": 7.8, "bonds_to_the_face": {"C–W": {"for_each_molecule": 2.0, "mean_Å": 2.35}, "N–W": {"for_each_molecule": 1.0, "mean_Å": 2.41}}, "share_of_the_face_hidden_from_above": 0.92, "widest_opening_from_above_Å": 1.4, "widest_opening_with_one_missing_Å": 3.5, "energy_of_adding_the_first_eV": {"r²SCAN+rVV10": -1.93, "rev-vdW-DF2": -1.65, "optB88-vdW": -1.64, "spread": "0.29 eV (15%)"}, "loss_by_heat": {"equation": "C₈H₂₀NSi* → CH₂* + C₇H₁₈NSi*", "doubts": ["Only the scission of one of each molecule's Si–C bonds was searched. Its other bonds may part far sooner.", "Some of these results are doubtful; see the notes after them."], "top_eV": {"rev-vdW-DF2": 0.15, "optB88-vdW": 0.23}, "reaction_energy_eV": {"rev-vdW-DF2": -0.82, "optB88-vdW": -0.72}, "vibrations": "calculated and estimated", "log10_rate_of_crossing_its_top_per_molecule_per_second": {"rev-vdW-DF2": [11.1, 11.4, 11.6], "optB88-vdW": [10.1, 10.6]}, "notes_on_the_results": {"doubts": ["By r²SCAN+rVV10 at 250 °C its product mostly falls back, so its rate of crossing is an upper limit on its decomposing by this path.", "In C₈H₂₀NSi* → CH₂* + C₇H₁₈NSi* nothing was followed to the gas. Its products lie where the path ended, which may be far above their lowest places. So the molecule may decompose nearly as fast as it crosses that top."]}}, "loss_by_H₂O": {"equation": "C₈H₂₀NSi* + H₂O → SiMe₂(nBu)(NMe₂) + OH*", "doubts": ["Some of these results are doubtful; see the notes after them."], "top_eV": {"rev-vdW-DF2": 0.6, "optB88-vdW": 0.57}, "reaction_energy_with_the_by_product_in_the_gas_eV": {"rev-vdW-DF2": 0.17, "optB88-vdW": 0.27}, "vibrations": "calculated", "log10_rate_per_molecule_per_second": {"rev-vdW-DF2": [-4.4, -3.2, -2.4], "optB88-vdW": [-4.1, -2.2]}, "notes_on_the_results": {"doubts": ["A stretch of its way has no located saddle, and a higher one may lie there.", "The layer is crowded, in that its weakest molecule gains 1.0 eV less than a lone one in r²SCAN+rVV10. Any one molecule's loss can relieve that, so a fast loss may only thin the layer."]}}}, "Si₃N₄": {"no_layer": "No layer was built, since by r²SCAN+rVV10 the whole molecule leaves within a second even at 100 °C, and no reaction that was found would leave a lasting product within an hour at 1 kPa and up to 400 °C."}}, "precursor_on_a_full_layer": {"W(110)": {"note": "These take the layer as given, though r²SCAN+rVV10 doesn't show it to stay at 150 or 250 or 350 °C.", "cell": "1.48 nm², with 174 atoms in the slab and its layer, 2×2 k-points and a cutoff of 510 eV", "whole_molecule": {"held_by": "no bond or hydrogen bond, going by distances", "shortest_distances_Å": {"its H to an inhibitor's H": 2.1}, "height_of_its_Hf_above_the_undisturbed_layer's_highest_heavy_atom_Å": 0.0, "bader_charge_of_the_bound_molecule_e": 0.01, "binding_energy_eV": {"r²SCAN+rVV10": -0.92, "rev-vdW-DF2": -0.81, "optB88-vdW": -1.21, "spread": "0.40 eV (43%)"}, "vibrations": "estimated", "desorption": {"log10_prefactor_per_second_at_250_C": 19.1, "log10_rate_constant_per_second": {"r²SCAN+rVV10": [9.5, 11.4, 12.6], "rev-vdW-DF2": [10.7, 12.4, "at once"], "optB88-vdW": [6.1, 8.6, 10.3], "spread": [4.6, 3.8, null]}}}, "fastest_reaction_by_r²SCAN+rVV10_at_250_C": {"equation": "Hf(NMe₂)₄ → C₈H₂₃HfN₄* + H*, by C–H scission", "doubts": ["Some of these results are doubtful; see the notes after them."], "sort": "scission of one of its C–H bonds", "lengths_at_its_top_Å": {"C–H, parting": 1.61}, "barrier_eV": {"r²SCAN+rVV10": 1.5, "rev-vdW-DF2": 1.61, "optB88-vdW": 1.63, "spread": "0.13 eV (9%)"}, "top_eV": {"r²SCAN+rVV10": 0.58, "rev-vdW-DF2": 0.8, "optB88-vdW": 0.42, "spread": "0.38 eV (66%)"}, "reaction_energy_eV": {"r²SCAN+rVV10": -0.05, "rev-vdW-DF2": 0.28, "optB88-vdW": -0.14, "spread": "0.42 eV"}, "vibrations": "estimated", "log10_prefactor_per_second_at_250_C": 10.4, "notes_on_the_results": {"doubts": ["By r²SCAN+rVV10 at 250 °C its H could return within a second, so its rate holds only if that H is carried off.", "Its saddle wasn't followed down to the reactants and the products.", "The search moved inhibitors by up to 2.3 Å across the face, and the energies include that. No barrier to those moves was calculated, so the layer may block more than this shows."]}}, "log10_rate_of_the_fastest_reaction_per_site_per_second": {"r²SCAN+rVV10": [-10.4, -9.4, -8.6], "rev-vdW-DF2": [-13.0, -11.4, -10.4], "optB88-vdW": [-8.5, -7.8, -7.3], "spread": [4.5, 3.6, 3.1]}, "other_reactions": [{"equation": "Hf(NMe₂)₄ → Hf(NMe₂)₃* + NMe₂*", "doubts": ["Some of these results are doubtful; see the notes after them."], "r²SCAN+rVV10": {"reaction_energy_eV": 0.74}, "notes_on_the_results": {"doubts": ["At 250 °C its product mostly falls back.", "Its product has a HfC₆H₁₈N₃ with no bond to the face or the layer. Whether that would stay wasn't calculated."]}}]}}, "precursor_on_a_layer_with_one_molecule_missing": {"W(110)": {"note": "These take the layer as given, though r²SCAN+rVV10 doesn't show it to stay at 150 or 250 or 350 °C.", "cell": "1.48 nm², with 144 atoms in the slab and its layer, 2×2 k-points and a cutoff of 510 eV", "whole_molecule": {"held_by": "no bond or hydrogen bond, going by distances", "shortest_distances_Å": {"its N to an inhibitor's H": 2.44}, "height_of_its_Hf_above_the_undisturbed_layer's_highest_heavy_atom_Å": 1.6, "bader_charge_of_the_bound_molecule_e": -0.02, "binding_energy_eV": {"r²SCAN+rVV10": -0.87, "rev-vdW-DF2": -0.72, "optB88-vdW": -1.04, "spread": "0.32 eV (37%)"}, "vibrations": "estimated", "desorption": {"log10_prefactor_per_second_at_250_C": 19.1, "log10_rate_constant_per_second": {"r²SCAN+rVV10": [10.1, 11.8, 13.0], "rev-vdW-DF2": [11.8, "at once", "at once"], "optB88-vdW": [8.0, 10.2, 11.6], "spread": [3.8, null, null]}}}, "fastest_reaction_by_r²SCAN+rVV10_at_250_C": {"equation": "Hf(NMe₂)₄ → C₈H₂₃HfN₄* + H*, by C–H scission, where the product has changes beyond this equation (1 more C–H bond parted)", "doubts": ["Some of these results are doubtful; see the notes after them."], "sort": "scission of one of its C–H bonds", "lengths_at_its_top_Å": {"C–H, parting": 1.56}, "barrier_eV": {"r²SCAN+rVV10": 0.7, "rev-vdW-DF2": 0.83, "optB88-vdW": 0.91, "spread": "0.21 eV (30%)"}, "top_eV": {"r²SCAN+rVV10": -0.17, "rev-vdW-DF2": 0.1, "optB88-vdW": -0.13, "spread": "0.27 eV (159%)"}, "reaction_energy_eV": {"r²SCAN+rVV10": -1.65, "rev-vdW-DF2": -1.19, "optB88-vdW": -1.42, "spread": "0.46 eV (28%)"}, "vibrations": "estimated", "log10_prefactor_per_second_at_250_C": 11.0, "notes_on_the_results": {"doubts": ["Other bonds changed too, or an inhibitor was pushed up, and the energies include that."]}}, "log10_rate_of_the_fastest_reaction_per_site_per_second": {"r²SCAN+rVV10": [1.6, -1.6, -2.0], "rev-vdW-DF2": [-3.2, -4.3, -4.2], "optB88-vdW": [-0.1, -2.0, -2.4], "spread": [4.8, 2.7, 2.2]}, "other_reactions": [{"equation": "[C₈H₂₀NSi]* + Hf(NMe₂)₄ → NMe₂* + [C₈H₂₀NSi]Hf(NMe₂)₃*, where the inhibitor's group is in square brackets", "doubts": ["Some of these results are doubtful; see the notes after them."], "r²SCAN+rVV10": {"reaction_energy_eV": -0.42}, "notes_on_the_results": {"doubts": ["Its saddle wasn't followed down to the reactants and the products."]}}]}}, "comparison": {"about": "These are calculated steps on ideal slabs, and no forecast of whether or where a film grows, even where the methods agree. A rule that we built on such steps called 22 of 50 published cases of selective deposition rightly (44%), where always saying “no selectivity” gets 25. What follows comes from the same states as the rates above. The precursor's uptake is how often an empty site gains it for at least a second. Where the bound molecule stays that long, every collision is assumed to count, less any that a calculated saddle before that state turns back. Otherwise it's the collisions times the chance of its likeliest reaction that leaves its central atom there. It has a range where a product can fall back or carry that atom off, or where the whole molecule, if it ignored its neighbours, would fill most sites but leaves within a second, as the further step that uses that state up takes a second or no time. Where r²SCAN+rVV10 has a by-product leave within that second, its calculated exit is the further step, and gives no range. By our own criterion the inhibitor stays where a lone molecule takes the layer's form within 100 s at 100 Pa, and then can't return to the gas within a second. A form that loses an H to a metal, or an acidic one to a bare metallic nitride's N or a metal's adsorbed O (whose hop to the metal is assumed), stays instead unless it's over 0.2 eV uphill in free energy, with that H adsorbed or gone as H₂ at 0.1 Pa, and always where we lack the H's energy. The layer is then taken to be complete, unless heat removes one of its molecules, or takes one over the top of a scission on a metal (other than a β hydrogen's), within a second, which may only thin it, and the precursor then has no rate. Nor has it where a form that wouldn't last crosses such a top, or loses one of two fragments other than H, sooner than it returns to the gas. Otherwise, where no form stays the surface is taken to be clean, though a few molecules may still break there, and where only another form does, whose layer wasn't calculated, the precursor has no rate. A layer is full by our own cut-off on what a further molecule gains, and a missing molecule's site is as it was before the inhibitor came. Further bonds, cross-links and reactions of a molecule's leftover ligands are left out, and only a few sorts of loss were searched. A form that has given off a by-product is assumed not to return, though on a hydroxylated oxide it might, by taking a neighbouring OH's proton.", "the_inhibitor's_fate": {"W(110)": {"note": "These leave out a possible way of decomposing, which wasn't searched.", "r²SCAN+rVV10": ["thins or decomposes", "thins or decomposes", "thins or decomposes"], "rev-vdW-DF2": ["thins or decomposes", "thins or decomposes", "thins or decomposes"], "optB88-vdW": ["thins or decomposes", "thins or decomposes", "thins or decomposes"]}, "Si₃N₄": {"r²SCAN+rVV10": ["reacts too slowly to stay", "reacts too slowly to stay", "reacts too slowly to stay"], "rev-vdW-DF2": ["reacts too slowly to stay", "reacts too slowly to stay", "reacts too slowly to stay"], "optB88-vdW": ["reacts too slowly to stay", "reacts too slowly to stay", "reacts too slowly to stay"], "HSE06-D3(BJ)": ["reacts too slowly to stay", "reacts too slowly to stay", "reacts too slowly to stay"], "ωB97M-V": ["reacts too slowly to stay", "reacts too slowly to stay", "reacts too slowly to stay"]}}, "log10_of_the_precursor's_uptake_on_W(110)_over_that_on_Si₃N₄": {"without the inhibitor": {"r²SCAN+rVV10": [0.8, 2.3, 3.5], "rev-vdW-DF2": [3.5, 4.9, 5.8], "optB88-vdW": [0.3, 1.9, 3.3], "spread": [3.2, 3.0, 2.5]}}, "at_250_C": {"without the inhibitor": "By r²SCAN+rVV10, on W(110) the precursor binds by 4.0 eV and stays, and is assumed to be taken up at every collision, which is an upper limit, as any barrier on its way in is left out. On Si₃N₄ the precursor is taken up by reacting (N–H* + Hf(NMe₂)₄ → N–Hf(NMe₂)₃* + HNMe₂), at about 10^2 s⁻¹. Its calculated uptake is at least tenfold faster on W(110) by all 3 methods. It's over 1 s⁻¹ on both by r²SCAN+rVV10 and optB88-vdW."}}, "run_times": {"about": "Measured hours of all the calculations that this pair draws on, most of which other records share. A card is a GPU.", "programs": ["dft", "dft", "PET-MAD-S 1.6.0", "dft-python", "simple-dftd3 1.7"], "r²SCAN+rVV10": {"core_hours": 2294.91}, "rev-vdW-DF2": {"core_hours": 171.68}, "optB88-vdW": {"core_hours": 183.47}, "HSE06-D3(BJ)": {"core_hours": 13.09, "card_hours": 0.05}, "ωB97M-V": {"core_hours": 79.55, "card_hours": 0.11}, "searches, and other runs": {"core_hours": 500.59, "card_hours": 0.21}}}